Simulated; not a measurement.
{"formula": "As2Se3", "space_group": "P2_1/c", "property": "orbital make-up of the electronic states", "method": {"name": "r²SCAN+rVV10, with Löwdin's projections of the states", "program": "our DFT code", "known_error": "In our tests on 61 crystals, our DFT code and VASP agreed within 0.05 eV on a centre and 1 point on a share nine times in ten, but another choice of orbitals often changes a share by 10 to 60% of itself, and typically moves a centre by 0.1 eV, or by 0.3 for an early metal's d and 0.7 for a metal's p."}, "notes": ["Our DFT code projects the states on free atoms' orbitals, made orthogonal by Löwdin's method, and our own script averages over energy, so counts and shares are approximate.", "A shell's centre is the mean energy of the middle 80% of its filled states, over all its element's atoms, and its marks are the means around their 10% and 90% points. Its count includes its share of the bonds, so a formally empty shell has one too.", "Energies are from the valence-band top, and states are counted down to −17 eV. A shell may have gaps between its marks, so its centre is a mean and needn't be a level. Weight in a distant band can pull a mark far out, and the centre too.", "The shares of the highest filled and the lowest empty state are means over any states that are degenerate with them. Those within 0.3 eV can differ, since a flatter band nearby can outweigh that state.", "The rest of the states lies in shells that aren't named, such as most elements' outer s, or in no orbital, as between the atoms.", "These states are calculated without spin–orbit coupling, which would split Se 4p.", "The remaining notes are on the crystal's structure and ground state.", "The gap in r²SCAN+rVV10 is typically 20 to 30% too narrow, by our tests."], "values": {"filled_shells": {"As 4s": {"electrons_per_atom": 1.8, "centre_eV": -10.29, "lower_mark_eV": -14.8, "upper_mark_eV": -3.1}, "As 4p": {"electrons_per_atom": 2.9, "centre_eV": null, "lower_mark_eV": null, "upper_mark_eV": -1.2}, "Se 4p": {"electrons_per_atom": 4.3, "centre_eV": -2.5, "lower_mark_eV": -6.4, "upper_mark_eV": -0.6}}, "shares_within_0.3_eV_of_the_valence_band_top_percent": {"Se 4p": 81, "As 4p": 12, "As 4s": 5, "the rest": 3}, "shares_within_0.3_eV_of_the_conduction_band_bottom_percent": {"As 4p": 45, "Se 4p": 39, "As 4s": 7, "the rest": 10}, "shares_of_the_highest_filled_state_percent": {"Se 4p": 85, "As 4p": 8, "As 4s": 4, "the rest": 3}, "shares_of_the_lowest_empty_state_percent": {"As 4p": 47, "Se 4p": 36, "As 4s": 7, "the rest": 10}}, "structure": {"cell": {"a": 4.327, "b": 10.003, "c": 12.799, "beta": 109.23}, "sites": [["As", "4e", 0.1073, 0.1756, 0.4892], ["As", "4e", 0.3739, 0.1972, 0.7646], ["Se", "4e", 0.1292, 0.6195, 0.5972], ["Se", "4e", 0.3163, 0.0914, 0.3468], ["Se", "4e", 0.441, 0.7022, 0.3782]], "relaxed_in": "r²SCAN+rVV10", "starting_structure": "a measured one from the Crystallography Open Database"}, "ground_state": {"method": "r²SCAN+rVV10", "program": "our DFT code", "energy_above_hull_meV_per_atom": 0, "magnetic_order": "none"}, "notes_on_the_results": {"notes": ["Part of As 4p lies far down, among the s bands, which pull its lower mark down to −10.7 eV, and can pull its centre too, which comes out at −3.87 eV, so neither is given as a value."]}, "run_times": {"this_property": ["Our DFT code, r²SCAN+rVV10 single point with density of states (20 atoms, 54 k-points, 390-point k-mesh for the density of states): 50 s on 16 vCPUs (AMD EPYC)."]}}